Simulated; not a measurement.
{"formula": "Li5USe5", "space_group": "C2/m", "property": "refractive index and optical absorption", "method": {"name": "r²SCAN by independent particles, moved to HSE06's gap, without excitons, local fields, phonons or spin–orbit coupling", "program": "dft", "known_error": "We have no test on magnets, and in our tests on 54 other crystals with direct gaps over 1.2 eV, it missed the refractive index measured below the gap by 3% on average."}, "notes": ["In a magnet one shift for all transitions is crude, and those within an ion's own shell, which colour many such crystals, are missing. With uranium, spin–orbit coupling could lower the edge by anything from almost nothing to about 1.2 eV, and no value from this spectrum is corrected for that. If p, d or f levels of uranium form a band edge, spin–orbit coupling mixes them, which can brighten a weak or forbidden transition, though not one that parity forbids. r²SCAN misplaces the f levels of uranium, so the transitions from or to them are unreliable.", "Spin–orbit coupling, which is left out, splits a partly filled f shell, and may change the gap and this spectrum markedly.", "The onsets share the error of HSE06's gap. We have no test on such magnets, and in our tests on four magnetic dioxides of actinides HSE06 missed the measured gap by 0.3 eV on average.", "The remaining notes are on the crystal's structure and ground state.", "A partly filled 5f shell has several states in r²SCAN, and a calculation can end in one that is up to 0.1 eV per atom above the lowest, with another gap and another ranking of the magnetic orders.", "The ground state's moments on uranium are the spins alone, without the orbital moments that spin–orbit coupling brings. The real moments on uranium, and their order, may be quite different, or they may vanish.", "r²SCAN puts the filled 5f levels of uranium too high and the empty ones too low, so the real gap may be much wider than r²SCAN's.", "With spin–orbit coupling a gap in r²SCAN is usually too narrow, so it needn't be nearer the real one than the gap without.", "r²SCAN can choose the wrong magnetic order, or give one to a crystal that really has none."], "values": {"refractive_index_at_long_wavelengths": 2.46, "electronic_permittivity": 6.07, "refractive_index_at_589_nm": 3.39, "refractive_index_at_589_nm_by_polarisation": {"at 32° from c": 2.98, "at 52° from a": 3.39, "at 9° from b": 3.77}, "birefringence_at_long_wavelengths": 0.059, "birefringence_at_589_nm": 0.783, "abbe_number": null, "onset_of_direct_absorption_at_1_per_μm_eV": 2.01, "onset_above_band_gap_eV": 0.07, "onset_of_direct_absorption_at_10_per_μm_eV": 2.09, "direct_absorption_at_589_nm_per_μm": 12, "efficiency_of_an_ideal_solar_cell_0.5_μm_thick_by_direct_absorption_percent": 21.9}, "structure": {"cell": {"a": 12.709, "b": 5.507, "c": 7.73, "beta": 109.83}, "sites": [["Li", "2a", 0, 0, 0], ["Li", "4i", 0.3091, 0, 0.633], ["Li", "4i", 0.3089, 0, 0.1812], ["U", "2c", 0, 0, 0.5], ["Se", "2d", 0, 0.5, 0.5], ["Se", "4i", 0.1505, 0, 0.3183], ["Se", "4i", 0.1686, 0, 0.8295]], "relaxed_in": "r²SCAN", "starting_structure": "a calculated one from the Alexandria database"}, "ground_state": {"method": "r²SCAN", "program": "dft", "energy_above_hull_meV_per_atom": 38, "magnetic_order": "antiferromagnetic"}, "notes_on_the_results": {"notes": ["Every transition is moved up by 0.63 eV, which makes the least direct gap 1.98 eV, as in HSE06. The band gap in HSE06 is 1.93 eV, and without phonons nothing is absorbed between the two.", "The transition across r²SCAN's least direct gap is forbidden or nearly so: its Kane energy 2|p|²/m is under 0.01 eV. The first transition at that point whose mean Kane energy is 1 eV or more lies 2.58 eV higher.", "The polarisations' onsets lie close together: their spread, from where one reaches 1 per μm to where all do, is 0.03 eV.", "Up to 9 eV, the mean ε₂, smoothed by 0.1 eV, has peaks of 4.4 at 2.2 eV, 4.3 at 2.8 eV, 5.8 at 5.2 eV and 6.8 at 7.8 eV.", "Light of 589 nm lies above the direct gap, so the index there is the real part of a complex one, which we haven't tested and which can change fast with the wavelength. The mean index doesn't rise from 656 nm to 486, where it is 2.92 and 2.80, so it has no Abbe number.", "Sunlight (AM1.5G) offers 16.2 mA/cm² above the band gap of 1.93 eV, of which a film 500 nm thick on a mirror, with no reflection at its front, absorbs 14.6. With only the radiative loss of a perfect absorber with that gap, a film's efficiency would be 21.9%."]}, "run_times": {"this_property": ["HSE06 single point with band energies, 2 runs (22 atoms, 18 k-points, bands at 9 k-points, spin-polarised): 8.8 to 12 min each on 32 vCPUs (Intel Xeon).", "PBEsol+U single point, 2 runs (22 atoms, 8 k-points, spin-polarised): 38 s to 1.7 min each on 4 vCPUs (Intel Xeon).", "PBEsol+U single point (22 atoms, 8 k-points, spin-polarised): 47 s on 16 vCPUs (AMD EPYC).", "PBEsol+U search for the lowest filling of the orbitals (22 atoms, 8 k-points, spin-polarised, light settings): 2.6 min on 4 vCPUs (Intel Xeon).", "r²SCAN single point with independent-particle optics, 2 runs (22 atoms, 96 k-points, spin-polarised): 2.0 min (1 k-point for the optics, 56 empty bands) and 43 min (119 empty bands, k·p interpolation between the k-points) on 16 vCPUs (Intel Xeon).", "Together these used 23 vCPU-hours."]}}